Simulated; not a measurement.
{"series": "P in the voids of amorphous mononitrides", "what_changes": "the metal", "about": "These values are gathered from the members' own records, and the series may have further members that aren't given here. A pair of members is compared in the methods that have both. The methods disagree on it if two put it in opposite orders, each by more than any stated margin, and it's otherwise too close to tell if one is within that margin. Signs are counted likewise. A percentage is null where the mean size is within the margin. Agreement between methods doesn't show that they're right.", "quantities": [{"quantity": "the mean solution energy of an extra atom that was put into a void, against its element, in eV", "methods_and_checks": ["Plane-wave PAW DFT, on paths that a learned potential proposed, in cells of 100 to 120 atoms that learned potentials quenched. The other methods are single points on them, and PBEsol's and RPBE's are scaled to their own volumes. This missed its check. It rests on three loose measurements of Cu's activation energy, with a mark of 25% on average. The last probably includes the energy of solution, and our mean top over the element is 58% under it. We found no value that we could use for amorphous Ta–N, Ta–Si–N, Ti–Si–N, W–N or a carbide. In 32 scored cases in metallic glasses the same barrier was on average 53% off, and too low in all. So these single hops' barriers and rates shouldn't be taken for those of long-range diffusion. No solution energy was checked. Sites differ, so in nitrides and carbides a case's mean solution energy has a standard error of about 0.24 eV (34% of its typical size), and its mean barrier one of 0.23 eV (18%). In other hosts those are 0.16 eV (26%) and 0.18 eV (16%)."], "members": [{"member": "amorphous TiN", "note": "In 2 of 4 places it took a host atom's site. Its record has doubts on 1 of 4 places.", "r²SCAN": -0.54, "PBEsol": -0.41, "RPBE": -0.24}, {"member": "amorphous VN"}, {"member": "amorphous NbN", "note": "In 1 of 6 places it took a host atom's site. Its record has doubts on 1 of 6 places.", "PBEsol": 0.58, "RPBE": 0.88}, {"member": "amorphous MoN"}, {"member": "amorphous TaN", "note": "Its record has doubts on 2 of 6 places.", "PBEsol": -0.12, "RPBE": 0.36}, {"member": "amorphous WN", "note": "In 1 of 6 places it took a host atom's site. Its record has doubts on 4 of 6 places.", "PBEsol": 0.34, "RPBE": 0.84}]}, {"quantity": "the mean barrier of the lowest single hop that was found from where it came to rest, in eV", "methods_and_checks": ["Plane-wave PAW DFT, on paths that a learned potential proposed, in cells of 100 to 120 atoms that learned potentials quenched. The other methods are single points on them, and PBEsol's and RPBE's are scaled to their own volumes. This missed its check. It rests on three loose measurements of Cu's activation energy, with a mark of 25% on average. The last probably includes the energy of solution, and our mean top over the element is 58% under it. We found no value that we could use for amorphous Ta–N, Ta–Si–N, Ti–Si–N, W–N or a carbide. In 32 scored cases in metallic glasses the same barrier was on average 53% off, and too low in all. So these single hops' barriers and rates shouldn't be taken for those of long-range diffusion. No solution energy was checked. Sites differ, so in nitrides and carbides a case's mean solution energy has a standard error of about 0.24 eV (34% of its typical size), and its mean barrier one of 0.23 eV (18%). In other hosts those are 0.16 eV (26%) and 0.18 eV (16%)."], "members": [{"member": "amorphous TiN", "note": "In 2 of 4 places it took a host atom's site. Its record has doubts on 1 of 4 places.", "r²SCAN": 1.84, "PBEsol": 1.72, "RPBE": 1.65}, {"member": "amorphous VN"}, {"member": "amorphous NbN", "note": "In 1 of 6 places it took a host atom's site. Its record has doubts on 1 of 6 places.", "r²SCAN": 1.26, "PBEsol": 1.13, "RPBE": 1.19}, {"member": "amorphous MoN", "note": "In 3 of 6 places it took a host atom's site.", "r²SCAN": 1.69, "PBEsol": 1.66, "RPBE": 1.51}, {"member": "amorphous TaN", "note": "Its record has doubts on 2 of 6 places.", "r²SCAN": 1.72, "PBEsol": 1.86, "RPBE": 1.54}, {"member": "amorphous WN", "note": "In 1 of 6 places it took a host atom's site. Its record has doubts on 4 of 6 places.", "r²SCAN": 1.48, "PBEsol": 1.41, "RPBE": 1.37}]}, {"quantity": "the mean energy at that hop's top, against the guest's element, in eV", "methods_and_checks": ["Plane-wave PAW DFT, on paths that a learned potential proposed, in cells of 100 to 120 atoms that learned potentials quenched. The other methods are single points on them, and PBEsol's and RPBE's are scaled to their own volumes. This missed its check. It rests on three loose measurements of Cu's activation energy, with a mark of 25% on average. The last probably includes the energy of solution, and our mean top over the element is 58% under it. We found no value that we could use for amorphous Ta–N, Ta–Si–N, Ti–Si–N, W–N or a carbide. In 32 scored cases in metallic glasses the same barrier was on average 53% off, and too low in all. So these single hops' barriers and rates shouldn't be taken for those of long-range diffusion. No solution energy was checked. Sites differ, so in nitrides and carbides a case's mean solution energy has a standard error of about 0.24 eV (34% of its typical size), and its mean barrier one of 0.23 eV (18%). In other hosts those are 0.16 eV (26%) and 0.18 eV (16%)."], "members": [{"member": "amorphous TiN", "note": "In 2 of 4 places it took a host atom's site. Its record has doubts on 1 of 4 places.", "r²SCAN": 1.3, "PBEsol": 1.31, "RPBE": 1.41}, {"member": "amorphous VN"}, {"member": "amorphous NbN", "note": "In 1 of 6 places it took a host atom's site. Its record has doubts on 1 of 6 places.", "r²SCAN": 2.02, "PBEsol": 1.71, "RPBE": 2.07}, {"member": "amorphous MoN"}, {"member": "amorphous TaN", "note": "Its record has doubts on 2 of 6 places.", "r²SCAN": 1.93, "PBEsol": 1.74, "RPBE": 1.9}, {"member": "amorphous WN", "note": "In 1 of 6 places it took a host atom's site. Its record has doubts on 4 of 6 places.", "r²SCAN": 2.17, "PBEsol": 1.75, "RPBE": 2.21}]}]}